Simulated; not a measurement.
{"formula": "Ta2Ru3Pt3", "space_group": "Pmmm", "property": "relaxed structure and formation energy", "method": {"name": "r²SCAN", "program": "dft", "known_error": "On alloys and other crystals with few anions or none in our tests, it missed measured formation enthalpies by 0.05 eV per atom and volumes by 1.5% on average. Its competing phases and elements may have used any of our builds. Put on one zero, their energies agreed within 0.13 meV per atom in nine of ten, but about one magnetic run in fifty ended in another state."}, "notes": ["A learned potential took the relaxation's first steps, and DFT finished it. No distortion of lower symmetry was looked for, except any that an order of spins or orbitals brings, so the crystal may be unstable against one.", "The values with spin–orbit coupling rest on a further run, with no atom moved. All the others leave it out.", "The hull is built from a list of measured and predicted phases of these elements, in the same method. Most of those were relaxed by a learned potential and then loosely by DFT, which in a few left the potential's cell as it was.", "In our tests the cohesive energies of 22 transition metals missed by 0.4 eV per atom on average, and a compound carries its elements' errors in proportion.", "The states at the Fermi level are averaged over about 0.1 eV.", "A label such as Ru1 counts that element's sites, in the structure's order.", "The formation energy is relative to bcc Ta, hcp Ru and fcc Pt.", "Our list of phases has no other structure of this formula, so none was compared."], "structure": {"cell": {"a": 3.9, "b": 3.985, "c": 7.673}, "sites": [["Ta", "2q", 0, 0, 0.243], ["Ru", "1b", 0.5, 0, 0], ["Ru", "1d", 0.5, 0, 0.5], ["Ru", "1e", 0, 0.5, 0], ["Pt", "1g", 0, 0.5, 0.5], ["Pt", "2t", 0.5, 0.5, 0.2491]], "relaxed_in": "r²SCAN", "before_relaxation": {"source": "a calculated one from the Alexandria database", "space_group": "Pmmm", "cell": {"a": 3.93, "b": 4.01, "c": 7.739}, "sites": [["Ta", "2q", 0, 0, 0.2432], ["Ru", "1b", 0.5, 0, 0], ["Ru", "1d", 0.5, 0, 0.5], ["Ru", "1e", 0, 0.5, 0], ["Pt", "1g", 0, 0.5, 0.5], ["Pt", "2t", 0.5, 0.5, 0.2488]]}}, "values": {"formation_energy_eV_per_atom": -0.596, "energy_above_hull_meV_per_atom": 0, "cohesive_energy_eV_per_atom": 7.08, "band_gap_eV": 0.0, "states_at_fermi_level_per_eV_per_atom": 0.41, "unenhanced_sommerfeld_coefficient_mJ_per_K2_per_mol_of_atoms": 0.96, "density_g_per_cm3": 17.41, "volume_Å3_per_atom": 14.91, "magnetic_order": "none", "formation_energy_with_spin_orbit_eV_per_atom": -0.598, "band_gap_with_spin_orbit_eV": 0.0, "states_at_fermi_level_with_spin_orbit_per_eV_per_atom": 0.4, "dimensions_of_bonding": 3, "is_polar": false, "nearest_neighbours_Å": {"Ta–Ru": 2.7, "Ru–Pt": 2.73, "Pt–Pt": 2.74}, "neighbours": {"Ta": "6 Ru (2 at 2.70, 2 at 2.73 and 2 at 2.77 Å) and 6 Pt (4 at 2.79 and 2 at 2.80 Å) [cuboctahedron]", "Ru1": "4 Ta at 2.70 Å, 4 Pt at 2.76 Å and 4 Ru at 2.79 Å [cuboctahedron]", "Ru2": "8 Pt (4 at 2.77 and 4 at 2.79 Å) and 4 Ta at 2.77 Å [cuboctahedron]", "Ru3": "4 Ta at 2.73 Å, 4 Pt at 2.73 Å and 4 Ru at 2.79 Å [cuboctahedron]", "Pt1": "4 Pt at 2.74 Å, 4 Ru at 2.79 Å and 4 Ta at 2.80 Å [cuboctahedron]", "Pt2": "6 Ru (2 at 2.73, 2 at 2.76 and 2 at 2.77 Å), 2 Pt at 2.74 Å and 4 Ta at 2.79 Å [cuboctahedron]"}, "shortest_distances_of_other_pairs_Å": {"Ta–Ta": 3.73}, "lowest_mixture_of_other_formulas": [{"formula": "TaRu2Pt", "space_group": "P4/mmm", "share_of_atoms": 0.75, "formation_energy_eV_per_atom": -0.499, "structure_is_from": "Alexandria"}, {"formula": "TaPt3", "space_group": "P2_1/m", "share_of_atoms": 0.25, "formation_energy_eV_per_atom": -0.769, "structure_is_from": "the Materials Project"}], "energy_above_that_mixture_meV_per_atom": -30}, "notes_on_the_results": {"notes": ["The relaxed crystal is itself among the listed phases, one from Alexandria.", "No lower state came from starting with parallel spins."]}, "run_times": {"relaxation_and_ground_state": ["The learned potential PET-MAD, first guess at the structure, which DFT may not use (8 atoms): 10 s on 4 vCPUs (Intel Xeon).", "r²SCAN single point, 5 runs (8 atoms): from 8 s (280 k-points, spin-polarised, light settings) to 34 s (800 k-points) on 4 vCPUs, summing to 97 s.", "r²SCAN relaxation, 2 runs (8 atoms): 16 s (320 k-points, 7 steps) and 31 s (800 k-points, 4 steps) on 4 vCPUs (Intel Xeon 6975P-C).", "r²SCAN single point with band energies (8 atoms, 392 k-points, bands at 330 k-points): 22 s on 4 vCPUs (Intel Xeon 6975P-C).", "r²SCAN single point with density of states (8 atoms, 160 k-points, 1,280-point k-mesh for the density of states): 41 s on 4 vCPUs (AMD EPYC 7R32).", "r²SCAN+SOC single point with density of states (8 atoms, 160 k-points, 1,280-point k-mesh for the density of states): 25 s on 16 vCPUs (AMD EPYC).", "Together these used 21 vCPU-minutes."]}}